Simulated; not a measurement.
{"formula": "NiV2S6", "space_group": "C2/m", "property": "electric field gradients and quadrupole couplings", "method": {"name": "r²SCAN+rVV10", "program": "our DFT code", "known_error": "In our tests on 74 crystals, 83 quadrupole couplings of various elements lay typically 10% from the measured ones, and within 25% four times in five, though small ones can be far off."}, "notes": ["The gradients are for atoms at rest. Vzz is the tensor's principal value of largest size. A coupling is the size of eQVzz/h, for the isotope's tabulated quadrupole moment Q (Stone, IAEA, INDC(NDS)-0833, 2021). A site's number counts its element's sites in the structure's order.", "The gradient at Ni is less sure than the known error says. In our repeats of gradients over 0.3 × 10²¹ V/m² that passed our other checks, our DFT code's and VASP's sizes differed by over a quarter at 17 of 48 sites of Ni and 12 of 44 of Ir, against 4% of all others."], "caution": "Some of these results are doubtful; see the notes after them.", "values": {"sites": {"Ni": {"Vzz_1e21_V_per_m2": -6.87, "asymmetry": 0.21, "isotope": "61Ni", "quadrupole_coupling_size_MHz": 26.9, "highest_NQR_line_MHz": 13.5}, "V": {"Vzz_1e21_V_per_m2": 2.3, "asymmetry": 0.13, "Vzz_axis": "at 90° to its shortest bond (to S)", "isotope": "51V", "quadrupole_coupling_size_MHz": 2.89, "highest_NQR_line_MHz": 0.618}, "S1": {"Vzz_1e21_V_per_m2": -7.13, "asymmetry": 0.25, "isotope": "33S", "quadrupole_coupling_size_MHz": 12.0, "highest_NQR_line_MHz": 6.05}, "S2": {"Vzz_1e21_V_per_m2": 4.03, "asymmetry": 0.42, "isotope": "33S", "quadrupole_coupling_size_MHz": 6.76, "highest_NQR_line_MHz": 3.48}, "S3": {"Vzz_1e21_V_per_m2": -2.62, "asymmetry": 0.12, "isotope": "33S", "quadrupole_coupling_size_MHz": 4.4, "highest_NQR_line_MHz": 2.21}}}, "structure": {"cell": {"a": 11.747, "b": 3.086, "c": 9.548, "beta": 117.4}, "sites": [["Ni", "2a", 0, 0, 0], ["V", "4i", 0.3234, 0, 0.7112], ["S", "4i", 0.0078, 0, 0.2325], ["S", "4i", 0.2081, 0, 0.1248], ["S", "4i", 0.3337, 0, 0.4582]], "relaxed_in": "r²SCAN+rVV10", "starting_structure": "a calculated one from the Alexandria database"}, "ground_state": {"method": "r²SCAN+rVV10", "program": "our DFT code", "energy_above_hull_meV_per_atom": 97, "magnetic_order": "none"}, "notes_on_the_results": {"notes": ["By Löwdin's projections, V's d orbitals hold 3.79 electrons, and dxy + dx²−y² − (dxz + dyz)/2 − dz² is +0.11, with z along the axis of Vzz. These counts move charge from anions to cations, so they compare only between sites with like neighbours, and to about 0.03 electron. A positive imbalance makes Vzz more positive, but uneven p orbitals, which aren't counted, often outweigh it.", "At Ni, S1, S2 and S3, a coarser mesh of k-points may change the gradient by up to a quarter, or by 0.04 × 10²¹ V/m² where it is small."]}, "run_times": {"this_property": ["Our DFT code, r²SCAN+rVV10 single point with electric field gradients, 2 runs (9 atoms): 23 s (1,323 k-points) and 33 s (2,673 k-points) on 16 vCPUs (AMD EPYC).", "Our DFT code, r²SCAN+rVV10 single point (9 atoms, 735 k-points): 18 s on 16 vCPUs (AMD EPYC).", "Together these used 20 vCPU-minutes."]}}